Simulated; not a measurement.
{"series": "AlCl* → Al* + Cl* on RhAl(110)", "what_changes": "the layer that covers the face", "about": "These values are gathered from the members' own records, and the series may have further members that aren't given here. A pair of members is compared in the methods that have both. The methods disagree on it if two put it in opposite orders, each by more than any stated margin, and it's otherwise too close to tell if one is within that margin. Signs are counted likewise. A percentage is null where the mean size is within the margin. Agreement between methods doesn't show that they're right.", "quantities": [{"quantity": "the top above the free molecule, in eV", "methods_and_checks": ["Plane-wave PAW DFT. rev-vdW-DF2 made the structures and vibrations, from starts that learned potentials proposed, and r²SCAN+rVV10, optB88-vdW and RPBE are single points on those structures. optB88-vdW is close kin to rev-vdW-DF2, so their agreement shows little. RPBE has no dispersion, so it binds large fragments too weakly, to the slab and to each other. A star marks what is adsorbed. Energies are electronic, with no zero-point energy unless they say so. PET-MAD ran with D3 dispersion. A covered cell keeps its whole layer, and no barrier to getting through that is counted. Against 15 barriers of small molecules on Ru, Rh, Ir and NiAl, derived from measurements (three are those of functionals that match molecular beams, one of them RPBE), the mean absolute error was 0.41 eV (46% of the mean size) in rev-vdW-DF2, 0.50 (55%) in r²SCAN+rVV10, 0.35 (39%) in optB88-vdW and 0.16 (18%) in RPBE. On average rev-vdW-DF2 put the 7 from the gas 0.56 eV (77%) too low, the 5 splittings on the surface 0.29 eV (31%) too low and the 3 recombinations 0.28 eV (22%) too high. In rev-vdW-DF2, 29 differences between them of over 0.2 eV (0.87 on average) were 58% off, and 86% had the right sign. So rev-vdW-DF2 missed our pass mark (0.2 eV and 25%, with differences under 50% off and 85% right in sign). RPBE met it. Trends between faces are barely tested. No measured case had a halogen, a precursor or a large ligand, or was on Mo or a silicide. That check is of clean faces. Among spectators only two values were checked, water's binding among O on Ru and CO's barrier to burning among O on Rh (with 0.44 of a layer, against the measured 0.5), and the mean absolute error was 0.18 eV (20% of the mean size) in rev-vdW-DF2, 0.33 (37%) in r²SCAN+rVV10, 0.18 (21%) in optB88-vdW and 0.27 (30%) in RPBE. These are too few for a pass."], "members": [{"member": "none", "rev-vdW-DF2": -2.09, "r²SCAN+rVV10": -2.51, "optB88-vdW": -2.0, "RPBE": -1.4}, {"member": "AlCl*, 5 in the cell, or 4.9 a nm²", "note": "Its own record lists doubts.", "rev-vdW-DF2": -1.1, "r²SCAN+rVV10": -1.61, "optB88-vdW": -0.94, "RPBE": -0.34}, {"member": "Cl*, 6 in the cell, or 5.9 a nm²", "note": "On the lowest proposed path DFT couldn't converge this step's saddle, so the barrier is only an estimate, which may be too high or too low. Its own record lists doubts.", "rev-vdW-DF2": -1.04, "r²SCAN+rVV10": -1.22, "optB88-vdW": -1.02, "RPBE": -0.11}, {"member": "P*, 8 in the cell, or 7.9 a nm²", "note": "The Al–Cl distance is already 3.12 Å in the minimum before this saddle, which is past what counts as a bond. Its own record lists doubts. ", "rev-vdW-DF2": -1.01, "r²SCAN+rVV10": -1.2, "optB88-vdW": -0.97, "RPBE": -0.21}, {"member": "O*, 9 in the cell, or 8.9 a nm²", "note": "Its own record lists doubts. ", "rev-vdW-DF2": -3.06, "r²SCAN+rVV10": -3.64, "optB88-vdW": -2.93, "RPBE": -2.25}], "agreement": {"margin": 0.05, "all methods but RPBE": {"on_each_member's_sign": {"agree": 5, "disagree": 0}, "on_each_pair's_order": {"agree": 7, "disagree": 1, "too_close_to_tell": 2}}, "all methods": {"on_each_member's_sign": {"agree": 5, "disagree": 0}, "on_each_pair's_order": {"agree": 7, "disagree": 1, "too_close_to_tell": 2}}, "r²SCAN+rVV10 against rev-vdW-DF2": {"on_each_member's_sign": {"agree": 5, "disagree": 0}, "on_each_pair's_order": {"agree": 9, "disagree": 0, "too_close_to_tell": 1}, "mean_difference": -0.376, "mean_absolute_difference_as_percent_of_the_mean_size": 22.7, "mean_absolute_difference_in_changes_between_members_as_percent_of_their_mean_size": 21.7}, "optB88-vdW against rev-vdW-DF2": {"on_each_member's_sign": {"agree": 5, "disagree": 0}, "on_each_pair's_order": {"agree": 7, "disagree": 1, "too_close_to_tell": 2}, "mean_difference": 0.088, "mean_absolute_difference_as_percent_of_the_mean_size": 5.3, "mean_absolute_difference_in_changes_between_members_as_percent_of_their_mean_size": 7.2}, "RPBE against rev-vdW-DF2": {"on_each_member's_sign": {"agree": 5, "disagree": 0}, "on_each_pair's_order": {"agree": 9, "disagree": 0, "too_close_to_tell": 1}, "mean_difference": 0.798, "mean_absolute_difference_as_percent_of_the_mean_size": 48.1, "mean_absolute_difference_in_changes_between_members_as_percent_of_their_mean_size": 10.3}}}]}